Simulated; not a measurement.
{"formula": "CsGeB3O7", "space_group": "Pna2_1", "property": "relaxed structure and ground state", "method": {"name": "LDA", "program": "dft", "in_general": "The crystal is relaxed with density functional theory in a plane-wave PAW code, using LDA, the local density approximation, with spin. DFT starts from a learned potential's guess (PET-MAD or PET-OMat) where that lies near the starting structure, and from the starting structure too where the guess goes far. A few collinear magnetic orders are tried wherever a moment survives, and the relaxation keeps the starting symmetry unless such an order lowers it. All this is at 0 K, for perfectly ordered crystals, without zero-point energy, spin–orbit coupling, a Hubbard U or long-range dispersion forces.", "caveats": ["Its PAW files were made for PBE, and in tests two programs' LDA formation energies typically differed by 0.01 eV per atom, and by 0.02 in oxides."]}, "structure": {"cell": {"a": 9.413, "b": 9.487, "c": 6.955}, "sites": [["Cs", "4a", -0.0019, 0.172, 0], ["Ge", "4a", 0.234, 0.3937, 0.4852], ["B", "4a", 0.0316, 0.7229, 0.9487], ["B", "4a", 0.1485, 0.5697, 0.191], ["B", "4a", 0.174, 0.5117, 0.8603], ["O", "4a", 0.0645, 0.679, 0.1446], ["O", "4a", 0.0868, 0.6177, 0.8102], ["O", "4a", 0.0943, 0.8605, 0.9101], ["O", "4a", 0.1203, 0.2584, 0.4236], ["O", "4a", 0.1847, 0.5553, 0.3807], ["O", "4a", 0.2011, 0.4799, 0.0525], ["O", "4a", 0.242, 0.4244, 0.7342]], "relaxed_in": "LDA", "starting_structure": "a measured one from the Crystallography Open Database", "before_relaxation": {"space_group": "Pna2_1", "cell": {"a": 9.542, "b": 9.823, "c": 7.009}, "sites": [["Cs", "4a", 0.0035, 0.173, 0], ["Ge", "4a", 0.2301, 0.3904, 0.4883], ["B", "4a", 0.0394, 0.7178, 0.9548], ["B", "4a", 0.1524, 0.5646, 0.1914], ["B", "4a", 0.1749, 0.5109, 0.8611], ["O", "4a", 0.0742, 0.6744, 0.1482], ["O", "4a", 0.0919, 0.6163, 0.8131], ["O", "4a", 0.1014, 0.8522, 0.9145], ["O", "4a", 0.1125, 0.2635, 0.432], ["O", "4a", 0.1875, 0.5469, 0.3796], ["O", "4a", 0.2008, 0.4781, 0.0514], ["O", "4a", 0.2386, 0.4247, 0.7342]]}}, "values": {"volume_Å3_per_atom": 12.94, "density_g_per_cm3": 3.74, "formation_energy_eV_per_atom": -2.52, "band_gap_eV": 4.88, "least_direct_gap_eV": 4.88, "magnetic_order": "none"}, "measured": ["Measured at an unlisted temperature: a = 9.542 Å, b = 9.823 Å and c = 7.009 Å (Kong et al., Inorganic Chemistry, 2008; COD 4306484). The relaxed volume is 5.5% smaller. In the measured cell, the relaxed fractional coordinates put every atom within 0.11 Å of its measured place."], "notes_on_the_results": {"notes": ["Relaxed CsGeB₃O₇: space group Pna2_1, 48 atoms in the primitive cell, 12.94 Å³ per atom, 3.74 g/cm³", "Neighbours: Cs has 12 O at 2.91 to 3.80 Å and 1 Ge at 3.65 Å [3 more O at 4.21 to 4.27 Å]. Ge has 4 O (2 at 1.73 and 2 at 1.76 Å) [GeO₄ tetrahedron, angles 106 to 113°]. B1 has 4 O (1 at 1.45, 2 at 1.46 and 1 at 1.48 Å). B2 and B3 have 3 O at 1.34 to 1.39 Å. O1 and O2 have 2 B at 1.34 to 1.48 Å (123 to 125° apart) and 1 Cs at 2.91 to 3.05 Å. O3 and O5 have 1 B at 1.37 to 1.46 Å, 1 Ge at 1.73 to 1.76 Å (B–O–Ge 119 to 123°) and 2 Cs at 3.00 to 3.29 Å. O4 has 1 B at 1.45 Å, 1 Ge at 1.73 Å (B–O–Ge 119°) and 1 Cs at 3.27 Å. O6 has 2 B at 1.38 and 1.39 Å (118° apart) and 2 Cs at 3.17 and 3.51 Å. O7 has 1 B at 1.37 Å, 1 Ge at 1.76 Å (B–O–Ge 135°) and 3 Cs (1 at 3.17, 1 at 3.76 and 1 at 3.80 Å). The shortest Cs–B distance is 3.29 Å.", "Formation energy: −2.520 eV per atom, from bcc Cs (space group Im-3m), Ge (space group Fd-3m), α-rhombohedral B (space group R-3m) and O₂ molecules.", "Magnetism: no moments survive from a start with parallel spins.", "Band gap (LDA): 4.88 eV, direct, at Γ."]}, "run_times": {"this_calculation": ["The learned potential PET-MAD, first guess at the structure, which DFT may not use (48 atoms): 22 s on 4 vCPUs (AMD EPYC).", "LDA single point (48 atoms, 16 k-points, spin-polarised): 2.7 min on 4 vCPUs (Intel Xeon).", "LDA single point (48 atoms, 72 k-points): 27 s on 16 vCPUs (AMD EPYC).", "LDA relaxation (48 atoms, 16 k-points, 8 steps): 26 s on 16 vCPUs (AMD EPYC).", "LDA single point with band energies (48 atoms, 16 k-points, bands at 54 k-points): 67 s on 16 vCPUs (AMD EPYC).", "LDA single point with band energies (48 atoms, 16 k-points, bands at 4 k-points): 1.7 min on 4 vCPUs (Intel Xeon).", "Together these used 51 vCPU-minutes."]}}